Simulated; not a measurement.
{"material": "amorphous SiO₂/largely crystalline HfO₂ with an oxide layer of La, at 10.9×10¹⁴ cations/cm²", "family": "thinner and thicker dipole layers between amorphous silica and largely crystalline hafnia", "design": {"dopant": "La", "codopant": null, "share": 50, "cations": 12}, "added_cations_1e14_per_cm2": {"La": 10.88}, "method": "Learned potentials made this structure. NEP89 quenched the two films, and PET-MAD relaxed them, and then, with every mass set to 25 u, melted the middle of the stack at 5000 K, held it at 3200 K for 4.5 ps, cooled it to 1400 K in 9 ps and then to 100 K, and relaxed it. r²SCAN at 500 eV (PAW, Γ point, dipole correction) then relaxed it for up to 12 steps, towards 0.12 eV/Å. Atoms tagged 0 stayed where the potentials put them, and those tagged 2 moved as one body. The undoped stacks' and crystalline oxides' values were calculated beforehand in the DFT code, with the same PAW files. A threshold shift is the vacuum step of a blank, which is the same stack with a layer of HfO₂, less this stack's. The blank's layer has as many cations as this one. What HSE06 adds to the blank is taken from a blank with eight. No cell was tested for whether bonds still join the silica to the hafnia.", "check_against_measurements": "At this dose the method failed its check. With La, Al and Y, mean shifts from the blank were 0.37 V off, where predicting no shift gives 0.29, though the three came out in the measured order. From the stack with no layer, which wasn't the check's zero, they were 0.20 V off. The measured values were interpolated or scaled from other doses, and the other elements and quantities are unchecked at this one. Measured with La alone, in other stacks: −55 mV for each 10¹⁴/cm² (Suarez-Segovia et al., IEEE Electron Device Letters), and −0.35 V from a cap of unknown dose (Sato et al., VLSI Symposium 2008).", "limits": "There is no silicon channel, gate metal or fixed charge, and the layer was put at the interface by hand. The potentials have no explicit long-range electrostatics. PET-MAD's energies favour large dipoles more than r²SCAN's do, so it probably exaggerates differences between layers. The slab's free faces can set its gap. The melt's height is fixed by an assumed volume for each oxide, which the added thickness mostly repeats.", "note": "This is one small glass. Its step scatters from glass to glass by 0.6 to 1.2 V, depending on the layer, so only the mean of many is a prediction. A state's shares are as the DFT code divides it among the atoms, and another division would give other shares.", "zero_of_the_shifts": "The blank only adds HfO₂ to HfO₂, which should shift nothing, yet its vacuum step lies 0.41 ± 0.05 V from that of the stack with no layer, for an unknown cause. So the zero of these shifts is unsure by about that much, and those from the blank were mostly more negative than the measured ones.", "threshold_shift_of_all_cells_V": {"mean": -0.911, "standard_error": 0.063, "cells": 128, "mean_from_the_stack_with_no_layer": -0.501}, "r2SCAN": {"vacuum_step_hafnia_less_silica_eV": -1.671, "slab_gap_eV": 4.149, "highest_filled_state_shares": {"Si": 0.0, "O": 0.93, "Hf": 0.01, "La": 0.05}, "lowest_empty_state_shares": {"Si": 0.0, "O": 0.39, "Hf": 0.61, "La": 0.0}, "threshold_shift_V": -0.265, "largest_force_left_eV_per_angstrom": 0.054, "dopants": {"La": {"effective_coordination_number": 5.59, "oxygen_bond_angstrom": 2.431, "share_of_its_oxygens_on_Si": 0.64, "share_of_its_oxygens_on_Hf": 0.36}}, "Si_O_Si_bridges": 35, "oxygens_on_one_Si": 26, "O_O_bonds": 0}, "structure_from_the_learned_potentials": {"cell_angstrom": [10.5, 10.5, 31.0], "elements": "Si O Si Si Si O O Si O O Si O O O O O Si O Si O O O O Si O Si Si O O O O Si O O O Si Si Si O O O Si Si Si Si O Si O O O O O O Si O O Si O O O O O O O O O Si O O Si O O Hf Hf O O O O Hf O Hf O O O O O O O Hf O O O O Hf Hf O O O Hf Hf O O Hf Hf O O O Hf O O O O O O O Hf Hf O Hf O O O O O O O O Hf O Hf O Hf Hf O O Hf O Hf O Hf O Hf Hf O O O O La O O O La O La La O La La La O O O La O O O La La O O O O La La", "tags": "000101000001100001110101011000110100001110110110101011000011010011101011212221211122111211212222122122212211221122212211112211121211211221221111111111111111111111111111111111", "positions_angstrom": [[4.517, 4.554, 6.28], [3.075, 4.313, 6.973], [4.161, 9.939, 6.297], [3.34, 6.454, 13.685], [8.043, 7.101, 6.362], [4.012, 0.952, 10.394], [4.951, 3.144, 5.623], [3.866, 0.668, 8.778], [1.1, 3.578, 8.64], [8.564, 9.489, 8.728], [5.426, 1.963, 6.64], [10.099, 4.222, 15.268], [1.033, 4.59, 12.749], [9.339, 2.092, 8.368], [1.422, 2.11, 6.532], [8.844, 5.83, 5.766], [1.598, 0.598, 7.113], [7.314, 3.349, 11.828], [3.005, 1.712, 11.502], [2.748, 3.258, 11.038], [9.036, 8.365, 6.424], [6.134, 8.715, 11.683], [6.899, 2.22, 7.206], [0.431, 9.176, 16.436], [2.257, 0.732, 8.592], [4.592, 8.568, 12.21], [9.965, 2.724, 14.696], [7.51, 6.721, 7.86], [4.508, 1.939, 7.994], [8.569, 0.456, 6.471], [3.69, 8.02, 10.951], [2.18, 7.423, 11.186], [5.689, 4.797, 7.386], [3.898, 9.744, 12.971], [2.621, 10.382, 6.077], [6.006, 6.187, 8.159], [9.541, 4.578, 6.481], [8.461, 1.982, 6.987], [8.135, 7.607, 12.884], [5.932, 6.014, 9.758], [0.958, 8.357, 10.764], [9.264, 9.726, 7.261], [2.303, 4.622, 11.808], [7.508, 9.049, 12.574], [1.624, 3.633, 7.087], [3.308, 3.253, 15.524], [4.086, 2.197, 14.59], [5.227, 0.574, 5.825], [7.017, 9.756, 13.967], [0.638, 4.596, 6.222], [3.607, 5.098, 12.773], [5.017, 7.252, 7.438], [4.9, 6.222, 17.45], [5.969, 6.659, 18.556], [9.304, 4.631, 8.115], [4.519, 5.859, 5.289], [5.155, 7.275, 5.812], [0.322, 10.137, 7.306], [10.334, 2.551, 18.047], [8.871, 6.599, 15.572], [6.736, 7.377, 5.428], [0.169, 8.798, 14.868], [4.384, 8.617, 5.39], [4.37, 9.854, 7.936], [9.555, 9.815, 17.084], [9.76, 3.322, 10.565], [8.904, 3.707, 11.898], [8.979, 3.137, 5.965], [8.449, 10.169, 11.864], [10.008, 3.449, 9.0], [9.45, 2.705, 13.086], [2.147, 5.865, 10.712], [3.678, 2.772, 24.191], [3.693, 9.125, 20.129], [8.921, 1.361, 23.706], [3.68, 1.4, 25.666], [1.931, 3.89, 23.889], [5.49, 10.327, 19.959], [0.179, 2.776, 24.186], [7.158, 0.006, 21.918], [5.378, 1.212, 21.576], [0.105, 10.416, 21.624], [5.427, 1.362, 23.705], [3.676, 6.66, 25.636], [6.511, 10.314, 16.944], [1.571, 4.723, 20.871], [9.103, 4.946, 20.284], [1.933, 9.147, 23.877], [5.516, 6.424, 21.57], [3.601, 2.476, 22.053], [7.179, 4.22, 25.71], [8.611, 10.385, 19.777], [3.675, 4.218, 25.711], [0.182, 8.03, 24.157], [5.427, 5.368, 25.275], [8.927, 3.887, 23.894], [0.676, 7.884, 17.397], [3.684, 9.456, 25.695], [8.932, 0.106, 25.283], [7.145, 9.19, 20.432], [5.426, 3.888, 23.899], [0.181, 4.22, 25.704], [7.181, 8.027, 24.162], [3.417, 3.666, 20.353], [0.178, 6.66, 25.629], [5.424, 6.615, 23.683], [3.804, 7.802, 21.954], [2.107, 6.478, 21.573], [5.436, 9.145, 23.88], [1.931, 6.62, 23.679], [5.365, 2.8, 20.177], [8.64, 7.751, 20.071], [7.176, 1.402, 25.667], [0.183, 9.458, 25.695], [0.181, 1.401, 25.656], [8.961, 1.115, 21.608], [3.683, 8.028, 24.159], [7.176, 6.66, 25.638], [7.246, 3.781, 20.357], [3.686, 0.006, 21.734], [0.601, 5.017, 18.385], [6.049, 5.4, 19.628], [8.923, 6.616, 23.68], [7.185, 9.457, 25.701], [8.805, 2.434, 20.073], [7.124, 5.228, 21.884], [1.888, 2.333, 19.931], [1.93, 5.368, 25.268], [3.906, 5.268, 21.502], [7.176, 2.774, 24.192], [2.29, 7.49, 19.861], [8.809, 6.478, 21.564], [8.928, 5.368, 25.27], [7.314, 7.108, 17.818], [7.16, 2.523, 22.037], [5.434, 0.106, 25.284], [1.934, 1.364, 23.704], [0.151, 3.576, 19.846], [8.931, 9.145, 23.878], [1.934, 0.106, 25.281], [5.554, 7.731, 19.82], [1.846, 1.011, 21.54], [4.562, 10.438, 17.027], [0.142, 2.492, 21.964], [4.755, 7.26, 13.287], [8.639, 1.98, 15.359], [2.038, 10.217, 19.874], [10.155, 10.186, 10.285], [5.651, 2.576, 14.816], [0.769, 1.795, 14.857], [3.848, 8.946, 18.076], [7.225, 1.56, 13.491], [0.212, 7.322, 21.868], [10.278, 6.327, 13.788], [8.354, 1.35, 17.782], [3.722, 1.951, 13.0], [1.874, 10.317, 13.908], [0.127, 8.926, 19.616], [6.584, 5.876, 11.814], [1.673, 10.22, 16.505], [4.17, 1.628, 17.826], [3.803, 0.696, 15.249], [9.12, 5.208, 17.31], [7.37, 3.582, 18.154], [1.648, 0.852, 11.701], [3.317, 4.205, 18.429], [1.866, 2.114, 17.095], [5.178, 3.724, 17.197], [7.112, 7.808, 22.039], [8.888, 5.281, 12.163], [2.873, 6.383, 15.186], [2.13, 7.328, 12.886], [7.83, 8.53, 15.879], [2.494, 6.4, 17.573]]}, "structure_after_r2SCAN": {"cell_angstrom": [10.5, 10.5, 31.0], "elements": "Si O Si Si Si O O Si O O Si O O O O O Si O Si O O O O Si O Si Si O O O O Si O O O Si Si Si O O O Si Si Si Si O Si O O O O O O Si O O Si O O O O O O O O O Si O O Si O O Hf Hf O O O O Hf O Hf O O O O O O O Hf O O O O Hf Hf O O O Hf Hf O O Hf Hf O O O Hf O O O O O O O Hf Hf O Hf O O O O O O O O Hf O Hf O Hf Hf O O Hf O Hf O Hf O Hf Hf O O O O La O O O La O La La O La La La O O O La O O O La La O O O O La La", "tags": "000101000001100001110101011000110100001110110110101011000011010011101011212221211122111211212222122122212211221122212211112211121211211221221111111111111111111111111111111111", "positions_angstrom": [[4.517, 4.554, 6.28], [3.075, 4.313, 6.973], [4.161, 9.939, 6.297], [3.291, 6.38, 13.507], [8.043, 7.101, 6.362], [4.025, 0.897, 10.382], [4.951, 3.144, 5.623], [3.866, 0.668, 8.778], [1.1, 3.578, 8.64], [8.564, 9.489, 8.728], [5.426, 1.963, 6.64], [10.19, 3.993, 15.196], [1.026, 4.495, 12.595], [9.339, 2.092, 8.368], [1.422, 2.11, 6.532], [8.844, 5.83, 5.766], [1.598, 0.598, 7.113], [7.275, 3.212, 11.751], [2.958, 1.643, 11.427], [2.719, 3.168, 10.9], [9.036, 8.365, 6.424], [6.098, 8.628, 11.512], [6.899, 2.22, 7.206], [0.364, 8.846, 16.223], [2.257, 0.732, 8.592], [4.556, 8.494, 12.034], [9.956, 2.518, 14.595], [7.51, 6.721, 7.86], [4.508, 1.939, 7.994], [8.569, 0.456, 6.471], [3.657, 7.935, 10.782], [2.147, 7.346, 11.014], [5.689, 4.797, 7.386], [3.861, 9.678, 12.782], [2.621, 10.382, 6.077], [6.006, 6.187, 8.159], [9.541, 4.578, 6.481], [8.461, 1.982, 6.987], [8.038, 7.505, 12.828], [5.897, 5.981, 9.743], [0.94, 8.302, 10.61], [9.264, 9.726, 7.261], [2.283, 4.545, 11.64], [7.441, 8.942, 12.446], [1.624, 3.633, 7.087], [3.214, 3.072, 15.447], [3.995, 2.036, 14.492], [5.227, 0.574, 5.825], [6.898, 9.638, 13.823], [0.638, 4.596, 6.222], [3.589, 5.038, 12.596], [5.017, 7.252, 7.438], [4.828, 5.856, 17.25], [5.886, 6.361, 18.336], [9.304, 4.631, 8.115], [4.519, 5.859, 5.289], [5.155, 7.275, 5.812], [0.322, 10.137, 7.306], [10.286, 2.217, 17.853], [8.65, 6.234, 15.356], [6.736, 7.377, 5.428], [0.015, 8.535, 14.658], [4.384, 8.617, 5.39], [4.37, 9.854, 7.936], [9.531, 9.507, 16.929], [9.759, 3.289, 10.55], [8.852, 3.591, 11.856], [8.979, 3.137, 5.965], [8.423, 10.063, 11.802], [10.008, 3.449, 9.0], [9.419, 2.57, 13.005], [2.107, 5.785, 10.546], [3.603, 2.365, 23.959], [3.61, 8.767, 19.889], [8.846, 0.954, 23.474], [3.605, 0.992, 25.434], [1.856, 3.483, 23.657], [5.43, 9.978, 19.744], [0.104, 2.368, 23.955], [7.086, -0.388, 21.703], [5.31, 0.841, 21.336], [0.03, 10.028, 21.405], [5.352, 0.954, 23.473], [3.601, 6.252, 25.405], [6.455, 10.043, 16.722], [1.495, 4.337, 20.699], [9.036, 4.577, 20.085], [1.858, 8.739, 23.645], [5.447, 6.058, 21.339], [3.533, 2.084, 21.835], [7.104, 3.813, 25.478], [8.544, 10.014, 19.568], [3.6, 3.81, 25.48], [0.107, 7.622, 23.926], [5.352, 4.961, 25.043], [8.852, 3.48, 23.663], [0.555, 7.487, 17.11], [3.609, 9.048, 25.464], [8.856, -0.302, 25.051], [7.07, 8.826, 20.197], [5.351, 3.48, 23.668], [0.106, 3.813, 25.472], [7.106, 7.619, 23.93], [3.323, 3.295, 20.167], [0.103, 6.252, 25.397], [5.349, 6.208, 23.451], [3.718, 7.428, 21.737], [2.036, 6.111, 21.336], [5.361, 8.737, 23.648], [1.856, 6.212, 23.447], [5.3, 2.472, 19.961], [8.565, 7.367, 19.852], [7.101, 0.994, 25.435], [0.108, 9.05, 25.464], [0.105, 0.994, 25.425], [8.884, 0.721, 21.379], [3.608, 7.62, 23.927], [7.101, 6.253, 25.406], [7.187, 3.426, 20.155], [3.613, -0.369, 21.496], [0.518, 4.698, 18.224], [6.058, 5.097, 19.397], [8.848, 6.209, 23.448], [7.11, 9.049, 25.469], [8.736, 2.068, 19.873], [7.044, 4.849, 21.682], [1.808, 1.958, 19.72], [1.855, 4.961, 25.036], [3.839, 4.912, 21.258], [7.101, 2.366, 23.961], [2.214, 7.128, 19.62], [8.733, 6.106, 21.336], [8.853, 4.96, 25.038], [7.187, 6.934, 17.619], [7.088, 2.131, 21.815], [5.358, -0.302, 25.052], [1.859, 0.956, 23.472], [0.08, 3.216, 19.637], [8.856, 8.738, 23.646], [1.859, -0.302, 25.05], [5.429, 7.383, 19.614], [1.763, 0.621, 21.308], [4.51, 10.121, 16.8], [0.068, 2.098, 21.753], [4.699, 7.209, 13.156], [8.609, 1.814, 15.253], [1.947, 9.848, 19.643], [10.152, 10.163, 10.244], [5.564, 2.395, 14.744], [0.72, 1.528, 14.708], [3.818, 8.623, 17.85], [7.168, 1.423, 13.391], [0.137, 6.941, 21.641], [10.28, 6.129, 13.728], [8.304, 1.026, 17.591], [3.66, 1.891, 12.905], [1.808, 10.081, 13.733], [0.047, 8.544, 19.38], [6.528, 5.755, 11.792], [1.64, 9.841, 16.277], [4.125, 1.257, 17.688], [3.677, 0.526, 15.107], [9.032, 4.929, 17.149], [7.341, 3.266, 17.964], [1.602, 0.778, 11.601], [3.221, 3.858, 18.268], [1.831, 1.774, 16.932], [5.146, 3.386, 17.103], [7.032, 7.435, 21.807], [8.813, 5.154, 12.164], [2.775, 6.28, 14.989], [2.09, 7.258, 12.712], [7.779, 8.262, 15.63], [2.413, 6.011, 17.355]]}, "run_times": ["melt and quench of 2 cells with the learned potential PET-MAD, 64 runs (174 atoms): 2,395 to 6,739 s each on 4 vCPUs (AMD EPYC, Intel Xeon).", "r²SCAN relaxation, 128 runs (174 atoms): 139 to 1,175 s each on 16 vCPUs (AMD EPYC, Intel Xeon).", "HSE06 single point, 4 runs (174 atoms): 492 to 1,382 s each on 16 vCPUs (AMD EPYC, Intel Xeon)."]}